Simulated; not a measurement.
{"formula": "CsVO3", "space_group": "Pbcm", "property": "relaxed structure and ground state", "method": {"name": "BLYP", "program": "dft", "in_general": "The crystal is relaxed with density functional theory in a plane-wave PAW code, using BLYP, a GGA functional, with spin. DFT starts from a learned potential's guess (PET-MAD or PET-OMat) where that lies near the starting structure, and from the starting structure too where the guess goes far. A few collinear magnetic orders are tried wherever a moment survives, and the relaxation keeps the starting symmetry unless such an order lowers it. All this is at 0 K, for perfectly ordered crystals, without zero-point energy, spin–orbit coupling, a Hubbard U or long-range dispersion forces."}, "structure": {"cell": {"a": 6.185, "b": 14.064, "c": 5.751}, "sites": [["Cs", "4d", 0.228, 0.1014, 0.25], ["V", "4d", 0.3245, 0.8235, 0.25], ["O", "4c", 0.61, 0.25, 0], ["O", "4d", 0.0687, 0.86, 0.25], ["O", "4d", 0.5132, 0.4175, 0.25]], "relaxed_in": "BLYP", "starting_structure": "a measured one from the Crystallography Open Database", "before_relaxation": {"space_group": "Pbcm", "cell": {"a": 5.393, "b": 12.249, "c": 5.786}, "sites": [["Cs", "4d", 0.0817, 0.099, 0.25], ["V", "4d", 0.4511, 0.8277, 0.25], ["O", "4c", 0.4545, 0.25, 0], ["O", "4d", 0.1512, 0.8459, 0.25], ["O", "4d", 0.4099, 0.4467, 0.25]]}}, "values": {"volume_Å3_per_atom": 25.01, "density_g_per_cm3": 3.08, "formation_energy_eV_per_atom": -2.534, "band_gap_eV": 2.79, "least_direct_gap_eV": 2.79, "magnetic_order": "none"}, "measured": ["The calculation began from the structure of COD 1527493 (Hawthorne and Calvo, Journal of Solid State Chemistry 22, 157, 1977)."], "notes_on_the_results": {"notes": ["Relaxed CsVO₃: space group Pbcm, 20 atoms in the primitive cell, 25.01 Å³ per atom, 3.08 g/cm³", "Neighbours: Cs has 8 O at 3.04 to 3.54 Å [1 more O at 4.07 Å]. V has 4 O (2 at 1.66 and 2 at 1.82 Å) [VO₄ tetrahedron, angles 105 to 113°]. O1 has 2 V at 1.82 Å (154° apart) and 2 Cs at 3.47 Å. O2 has 1 V at 1.66 Å and 3 Cs (2 at 3.45 and 1 at 3.54 Å). O3 has 1 V at 1.66 Å and 3 Cs (1 at 3.04 and 2 at 3.38 Å). The shortest V–V distance is 3.54 Å and Cs–V 3.95 Å.", "DFT ends in this structure from a learned potential's guess, which lay near the starting structure.", "Formation energy: −2.534 eV per atom, from bcc Cs (space group Im-3m), bcc V (space group Im-3m) and O₂ molecules.", "Magnetism: no moments survive from a start with parallel spins.", "Band gap (BLYP): 2.79 eV, direct, at Γ. The valence bands are as high at a point near k = (0, 0, 0.2), to within 0.01 eV. Here k is in the reciprocal axes of the conventional cell."]}, "run_times": {"this_calculation": ["BLYP single point, 2 runs (20 atoms): 16 s (80 k-points) and 17 s (24 k-points, spin-polarised) on 4 vCPUs (AMD EPYC).", "BLYP relaxation, 2 runs (20 atoms): 10 s (18 k-points, 2 steps) and 44 s (24 k-points, 12 steps) on 4 vCPUs (AMD EPYC).", "BLYP single point with band energies (20 atoms, 18 k-points, bands at 49 k-points): 8 s on 16 vCPUs (AMD EPYC).", "BLYP single point with band energies (20 atoms, 18 k-points, bands at 11 k-points): 20 s on 4 vCPUs (AMD EPYC).", "Together these used 9.3 vCPU-minutes."]}}